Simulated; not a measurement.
{"formula": "Cd2Fe2O7", "space_group": "Fd-3m", "property": "orbital make-up of the electronic states", "method": {"name": "r²SCAN+U (U = 2.5 eV on Fe), with Löwdin's projections of the states", "program": "our DFT code", "known_error": "In our tests on eleven compounds of Cr to Ni, VASP's U, which acts on other orbitals than our DFT code's, gave the d states 1 to 9 points more of the valence edge, in one made the lowest empty state another band's, and moved the d states' centre up by up to 0.4 eV and the anion's p down by up to 0.6 in the five where those were compared, while another choice of orbitals often changes a share by 10 to 60% of itself."}, "notes": ["Our DFT code projects the states on free atoms' orbitals, made orthogonal by Löwdin's method, and our own script averages over energy, so counts and shares are approximate.", "A shell's centre is the mean energy of the middle 80% of its filled states, over all its element's atoms, and its marks are the means around their 10% and 90% points. Its count includes its share of the bonds, so a formally empty shell has one too.", "What a shell has below the lowest energy that is counted, as in the 2s bands of N, O and F, is left out, so its count can be short.", "In our tests against measurement (in arXiv:1505.05245 and arXiv:2007.11150), r²SCAN put the d states of Zn and Cd 1.6 to 3.2 eV too high.", "Energies are from the valence-band top, and states are counted down to −12 eV, or −17 for Cd 4d. A shell may have gaps between its marks, so its centre is a mean and needn't be a level. Weight in a distant band can pull a mark far out, and the centre too.", "The U lowers the filled states of the shell that it acts on and raises the empty ones, so these figures depend on its size.", "The shares of the highest filled and the lowest empty state are means over any states that are degenerate with them. Those within 0.3 eV can differ, since a flatter band nearby can outweigh that state.", "The rest of the states lies in shells that aren't named, such as most elements' outer s, or in no orbital, as between the atoms. Most metals' empty p shells aren't projected on, so their neighbours' counts and shares take in part of that weight.", "The remaining notes are on the crystal's structure and ground state.", "In our tests on oxides, the gap in r²SCAN with a U missed measured ones by 0.5 eV on average, and was about as often too wide as too narrow.", "r²SCAN+U can choose the wrong magnetic order, or give one to a crystal that really has none."], "caution": "The crystal's structure or ground state is in some doubt; see the notes after the results.", "values": {"filled_shells": {"Cd 4d": {"electrons_per_atom": 9.9, "centre_eV": -6.26, "lower_mark_eV": -7.0, "upper_mark_eV": -4.4}, "Fe 3d": {"electrons_per_atom": 5.6, "centre_eV": -5.97, "lower_mark_eV": -7.7, "upper_mark_eV": -2.4}, "O 2p": {"electrons_per_atom": 5.0, "centre_eV": -2.99, "lower_mark_eV": -6.5, "upper_mark_eV": -0.8}}, "shares_within_0.3_eV_of_the_valence_band_top_percent": {"O 2p": 80, "Cd 4d": 13, "Fe 3d": 3, "the rest": 4}, "shares_within_0.3_eV_of_the_conduction_band_bottom_percent": {"O 2p": 73, "Fe 3d": 22, "Cd 4d": 2, "the rest": 3}, "shares_of_the_highest_filled_state_percent": {"O 2p": 82, "Cd 4d": 14, "Fe 3d": 1, "the rest": 3}, "shares_of_the_lowest_empty_state_percent": {"O 2p": 69, "Fe 3d": 25, "Cd 4d": 1, "the rest": 5}, "other_spins_edge_below_the_valence_band_top_eV": 0.31, "other_spins_edge_above_the_conduction_band_bottom_eV": 0.47, "top_and_bottom_have_opposite_spins": false}, "structure": {"origin_choice": 2, "cell": {"a": 9.84}, "sites": [["Cd", "16c", 0, 0, 0], ["Fe", "16d", 0.5, 0.5, 0.5], ["O", "8a", 0.125, 0.125, 0.125], ["O", "48f", 0.4315, 0.125, 0.125]], "relaxed_in": "r²SCAN+U (U = 2.5 eV on Fe)", "starting_structure": "a guess, made by putting other elements into another crystal's structure, and relaxing or resizing it with learned potentials"}, "ground_state": {"method": "r²SCAN+U", "program": "our DFT code", "energy_above_hull_meV_per_atom": 126, "magnetic_order": "ferromagnetic"}, "notes_on_the_results": {"notes": ["The remaining notes are on the crystal's structure and ground state.", "The electrons with a U may settle in several states, and this is the lowest that a search found in this cell."]}, "run_times": {"this_property": ["Our DFT code, r²SCAN+U single point with density of states (22 atoms, 5×5×5 k-mesh, 10×10×10 k-mesh for the density of states, spin-polarised): 48 s on 16 vCPUs (Intel Xeon)."]}}